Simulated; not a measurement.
{"formula": "NiBr2", "space_group": "R-3m", "property": "effective masses", "method": {"name": "r²SCAN+U+rVV10 without spin–orbit coupling or phonons, as the bare bands' conductivity masses, averaged over each edge's carriers at 300 K", "program": "The DFT code and BoltzTraP2 26.3.1"}, "notes": ["A carrier's mass is the harmonic mean over directions.", "The distance to the next band is the least at one k-point, among the states within 0.1 eV of the edge.", "Spin–orbit coupling splits a degenerate valence top, and can make the holes' density-of-states mass lighter.", "The moments are held in their order, which a real crystal may have lost at 300 K. Another order, even of nearly the same energy, can halve or double a heavy mass.", "Values are capped at 50 mₑ. A heavier mass is only rough, and the interpolation's noise can make it far too light.", "These masses can depend strongly on the U, and with the same U two codes differed by a quarter in one of our tests. Real carriers in such a crystal may hop as small polarons, which are left out.", "The remaining notes are on the crystal's structure and ground state.", "In our tests on five chlorides and bromides, the gap in r²SCAN with a U was up to 1.5 eV too narrow.", "r²SCAN+U+rVV10 can choose the wrong magnetic order, or give one to a crystal that really has none."], "caution": "Some of these results are doubtful; see the notes after them.", "values": {"electron_mass_mₑ": 3.0, "electron_masses_by_direction_mₑ": {"in the ab plane": 2.0, "along c": "over 50"}, "electron_density_of_states_mass_mₑ": 12, "effective_density_of_conduction_states_at_300_K_per_cm3": 1.1e+21, "distance_to_the_next_conduction_band_of_its_spin_eV": 0.13, "hole_mass_mₑ": 2.2, "hole_masses_by_direction_mₑ": {"in the ab plane": 1.5, "along c": "over 50"}, "hole_density_of_states_mass_mₑ": 5.4, "effective_density_of_valence_states_at_300_K_per_cm3": 3.1e+20, "distance_to_the_next_valence_band_of_its_spin_eV": 0.0}, "structure": {"cell": {"a": 3.658, "c": 18.377}, "sites": [["Ni", "3a", 0, 0, 0], ["Br", "6c", 0, 0, 0.2554]], "relaxed_in": "r²SCAN+U+rVV10 (U = 2.4 eV on Ni)", "starting_structure": "a measured one from the Crystallography Open Database"}, "ground_state": {"method": "r²SCAN+U+rVV10", "program": "dft", "energy_above_hull_meV_per_atom": 0, "magnetic_order": "antiferromagnetic"}, "notes_on_the_results": {"notes": ["Electrons: 2.04 mₑ in the ab plane and 77 along c, with a harmonic mean of 3.01. Their density-of-states mass, with all bands and valleys, is 12.2 mₑ. At the edge's own wavevector, the next band of its spin lies 0.34 eV higher. Among the states within 0.1 eV of the edge, that vertical distance falls to about 0.13 eV.", "Holes: 1.49 mₑ in the ab plane and 280 along c, with a harmonic mean of 2.23. Their density-of-states mass, with all bands and valleys, is 5.35 mₑ. Two bands of one spin meet at the edge.", "The magnetic cell is twice as large as the crystal's primitive cell. That folds the bands, so the next band can be the same one, brought from another wavevector."], "on_the_method": {"known_error": "We have no test on magnets or on bands as narrow as its electrons', whose masses depend strongly on the functional and the U, and whose real carriers often hop as small polarons."}}, "run_times": {"this_property": ["r²SCAN+U+rVV10 single point with band energies, 5 runs (6 atoms, 289 k-points, spin-polarised): from 5 s (bands at 49 k-points) to 15 s (bands at 320 k-points) on 16 vCPUs (AMD EPYC), summing to 61 s.", "r²SCAN+U+rVV10 single point with band energies, 2 runs (6 atoms, 289 k-points, spin-polarised): 9 s (bands at 3 k-points) and 9 s (bands at 1 k-point) on 4 vCPUs (AMD EPYC).", "BoltzTraP2, band interpolation and Boltzmann transport (6 atoms, 14 bands, 553 irreducible k-points): 42 s on 4 vCPUs (Intel Xeon).", "Together these used 20 vCPU-minutes."]}}